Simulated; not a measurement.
{"formula": "CuAuI2", "space_group": "Pm", "property": "refractive index and optical absorption", "method": {"name": "r²SCAN+rVV10 by independent particles, moved to HSE06's gap, without excitons, local fields, phonons or spin–orbit coupling", "program": "dft", "known_error": "In our tests on 54 crystals with direct gaps over 1.2 eV, it missed the refractive index measured below the gap by 3% on average, while Abbe numbers were about a quarter too high, and absorption near the edge was often only half the measured."}, "notes": ["The onsets share the error of HSE06's gap. In our tests on 80 compounds of Cu or Ag, HSE06 missed the measured gap by 0.35 eV on average, and was usually too narrow.", "The remaining notes are on the crystal's structure and ground state.", "r²SCAN binds monovalent Cu in halides too weakly against divalent Cu and the metal, by 0.3 to 0.5 eV for each Cu atom in our tests against measurement. So it makes the real CuCl, CuBr and CuI unstable, and halides with less Cu too stable.", "r²SCAN+rVV10 puts Cu's and Ag's filled d levels too high, so such a compound's gap is typically 1 to 2 eV too narrow, and can close."], "caution": "Some of these results are doubtful; see the notes after them.", "values": {"refractive_index_at_long_wavelengths": 2.53, "electronic_permittivity": 6.4, "refractive_index_at_589_nm": 2.71, "refractive_index_at_589_nm_by_polarisation": {"at 38° from a": 2.46, "along b": 2.6, "at 35° from c": 3.04}, "birefringence_at_long_wavelengths": 0.422, "birefringence_at_589_nm": 0.575, "abbe_number": null, "onset_of_direct_absorption_at_1_per_μm_eV": 1.13, "onset_above_band_gap_eV": 0.05, "onset_of_direct_absorption_at_10_per_μm_eV": 2.87, "direct_absorption_at_589_nm_per_μm": 2.8, "efficiency_of_an_ideal_solar_cell_0.5_μm_thick_by_direct_absorption_percent": 25.5}, "structure": {"cell": {"a": 4.418, "b": 4.15, "c": 6.379, "beta": 93.28}, "sites": [["Cu", "1a", 0, 0, 0], ["Au", "1b", 0.3337, 0.5, 0.8892], ["I", "1a", 0.612, 0, 0.6828], ["I", "1b", 0.0345, 0.5, 0.2477]], "relaxed_in": "r²SCAN+rVV10", "starting_structure": "a calculated one from the Alexandria database"}, "ground_state": {"method": "r²SCAN+rVV10", "program": "dft", "energy_above_hull_meV_per_atom": 92, "magnetic_order": "none"}, "notes_on_the_results": {"notes": ["Every transition is moved up by 0.67 eV, which makes the least direct gap 1.09 eV, as in HSE06. That is also its band gap.", "The transition across r²SCAN+rVV10's least direct gap, at Γ, is weak: its Kane energy 2|p|²/m is 0.48 eV, as a mean over polarisations. The first transition at that point whose mean Kane energy is 1 eV or more lies 1.58 eV higher.", "Some polarisation reaches 1 per μm at 1.09 eV, and at 2.08 eV all of them do, a spread of 1.00 eV. The first polarisation lies along b and the last at 16° from a, 90° apart.", "Up to 8 eV, the mean ε₂, smoothed by 0.1 eV, has a peak of 9.3 at 6.5 eV.", "Light of 589 nm lies above the direct gap, so the index there is the real part of a complex one, which we haven't tested and which can change fast with the wavelength. The mean index rises by 0.1501 from 656 to 486 nm, for an Abbe number of 11.4, which doesn't count, since the crystal absorbs at or near those wavelengths.", "Sunlight (AM1.5G) offers 44.5 mA/cm² above the band gap of 1.09 eV, of which a film 500 nm thick on a mirror, with no reflection at its front, absorbs 35.1. With only the radiative loss of a perfect absorber with that gap, a film's efficiency would be 25.5%. That is as uncertain as the absorption near the edge.", "The shift exceeds the gap that it corrects, so the strength of the absorption near the edge is uncertain. Local fields would lower the index and the absorption most for light polarised perpendicular to its layers. In our tests on four layered semiconductors, that index less the one within the layers was 0.2 to 0.6 too high, so a large birefringence may be half the real one, and a small one many times too small or of the wrong sign. If p, d or f levels of Au and I form a band edge, spin–orbit coupling mixes them, which can brighten a weak or forbidden transition, though not one that parity forbids, and can shrink the spread between polarisations.", "Spin–orbit coupling, which is left out, narrows the least direct gap by 0.09 eV, and may move the onsets by as much."]}, "run_times": {"this_property": ["HSE06 single point (4 atoms, 144 k-points): 25 s on 16 vCPUs (Intel Xeon).", "r²SCAN+rVV10 single point with independent-particle optics (4 atoms, 280 k-points, 140-point k-mesh for the optics, 58 bands, k·p interpolation between the k-points): 54 s on 4 vCPUs (Intel Xeon).", "r²SCAN+rVV10 single point with independent-particle optics (4 atoms, 280 k-points, 1 k-point for the optics, 6 empty bands): 47 s on 4 vCPUs (Intel Xeon).", "Together these used 13 vCPU-minutes."]}}